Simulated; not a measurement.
{"formula": "Pd8AuAl2", "space_group": "C2/m", "property": "electric field gradients and quadrupole couplings", "method": {"name": "r²SCAN", "program": "our DFT code", "known_error": "These runs use's own PAW data, which differ from the ground state's."}, "notes": ["The gradients are for atoms at rest. Vzz is the tensor's principal value of largest size. A coupling is the size of eQVzz/h, for the isotope's tabulated quadrupole moment Q (Stone, IAEA, INDC(NDS)-0833, 2021). A site's number counts its element's sites in the structure's order.", "Spin–orbit coupling is left out, which can move the gradients at and beside Au. In our tests it moved some heavy elements' by next to nothing, and Bi's in Bi₂Se₃ by over half."], "caution": "Some of these results are doubtful; see the notes after them.", "values": {"sites": {"Pd1": {"Vzz_1e21_V_per_m2": 3.64, "asymmetry": 0.55, "isotope": "105Pd", "quadrupole_coupling_size_MHz": 58.0, "highest_NQR_line_MHz": 16.5}, "Pd2": {"Vzz_1e21_V_per_m2": 2.88, "asymmetry": 0.53, "isotope": "105Pd", "quadrupole_coupling_size_MHz": 46.0, "highest_NQR_line_MHz": 13.1}, "Pd3": {"Vzz_1e21_V_per_m2": 4.41, "asymmetry": 0.83, "isotope": "105Pd", "quadrupole_coupling_size_MHz": 70.4, "highest_NQR_line_MHz": 19.1}, "Pd4": {"Vzz_1e21_V_per_m2": -2.34, "asymmetry": 0.8, "isotope": "105Pd", "quadrupole_coupling_size_MHz": 37.3, "highest_NQR_line_MHz": 10.2}, "Au": {"Vzz_1e21_V_per_m2": -4.7, "asymmetry": 0.74, "Vzz_axis": "at 18° to its shortest bond (to Pd)", "isotope": "197Au", "quadrupole_coupling_size_MHz": 62.1, "highest_NQR_line_MHz": 33.8}, "Al": {"Vzz_1e21_V_per_m2": -0.94, "asymmetry": 0.95, "isotope": "27Al", "quadrupole_coupling_size_MHz": 3.32, "highest_NQR_line_MHz": 0.885}}}, "structure": {"cell": {"a": 13.714, "b": 4.018, "c": 6.298, "beta": 109.33}, "sites": [["Pd", "4i", 0.1061, 0, 0.4702], ["Pd", "4i", 0.1802, 0, 0.9256], ["Pd", "4i", 0.3459, 0, 0.7799], ["Pd", "4i", 0.4556, 0, 0.2739], ["Au", "2a", 0, 0, 0], ["Al", "4i", 0.2805, 0, 0.3422]], "relaxed_in": "r²SCAN", "starting_structure": "a calculated one from the Alexandria database"}, "ground_state": {"method": "r²SCAN", "program": "our DFT code", "energy_above_hull_meV_per_atom": 0, "magnetic_order": "none"}, "notes_on_the_results": {"notes": ["By Löwdin's projections in our DFT code, Au's d orbitals hold 9.70 electrons, and dxy + dx²−y² − (dxz + dyz)/2 − dz² is +0.03, with z along the axis of Vzz. These counts move charge from anions to cations, so they compare only between sites with like neighbours, and to about 0.03 electron. A positive imbalance makes Vzz more positive, but uneven p orbitals, which aren't counted, often outweigh it.", "The gradient at Pd1, Pd2, Pd3 and Pd4 is what is left of large parts that cancel. In our repeats of gradients over 0.3 × 10²¹ V/m² that passed our other checks, our DFT code's and VASP's sizes differed by over a quarter at 3 of 36 sites of Pd.", "The gradient at Au is less sure than the known error says. Those of linear gold(I) were 11 to 38% too small, and those of square-planar gold(III) up to 1.9 mm/s off, most of all where the measured one is near zero.", "At Pd1, Pd2, Pd3, Pd4 and Al, a coarser mesh of k-points may change the gradient by up to a quarter, or by 0.04 × 10²¹ V/m² where it is small.", "Where the asymmetry is near 1, Vzz's sign and axis say little."]}, "run_times": {"this_property": ["Our DFT code, r²SCAN single point with electric field gradients (11 atoms, 1,250 k-points): 95 s on 16 vCPUs (Intel Xeon).", "Our DFT code, r²SCAN single point with electric field gradients on a coarser k-mesh as a check (11 atoms, 576 k-points): 93 s on 4 vCPUs (Intel Xeon).", "Our DFT code, r²SCAN single point (11 atoms, 576 k-points): 19 s on 16 vCPUs (AMD EPYC).", "Together these used 37 vCPU-minutes."]}}